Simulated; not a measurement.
{"formula": "PuCo2Si2", "space_group": "I4/mmm", "property": "plasma frequency and Fermi velocity", "method": {"name": "r²SCAN", "program": "The DFT code and BoltzTraP2 26.3.1", "known_error": "In our tests on 28 metals, its plasma frequencies missed the measured ones by 13% in the median and were mostly too high, most of all in the magnets Fe and FeSn, at 1.7 and 2.6 times the measured."}, "notes": ["BoltzTraP2 interpolated the bands from 355 irreducible k-points. The sums over the Fermi surface are at 300 K, without spin–orbit coupling. The plasma frequency is Drude's, unscreened. All electrons are taken to have one mean free path λ, which isn't calculated. Correlations that make electrons heavier are left out.", "In reality an actinide's 5f bands are much changed by spin–orbit coupling and by correlation, which are left out, so these figures are only a rough guide wherever those bands reach the Fermi level.", "These are the figures of the magnetic order that is given, and can change much with that order.", "The remaining notes are on the crystal's structure and ground state.", "A partly filled 5f shell has several states in r²SCAN, and a calculation can end in one that is up to 0.1 eV per atom above the lowest, with another gap and another ranking of the magnetic orders. In our tests, r²SCAN's volumes for metals with moments on plutonium ran from 6% too small to 10% too large.", "The ground state's moments on plutonium are the spins alone, without the orbital moments that spin–orbit coupling brings. The real moments on plutonium, and their order, may be quite different, and in many such metals they vanish.", "DFT can miss strong correlation in the 5f bands of plutonium, so the real states at the Fermi level may be quite different.", "r²SCAN can give a metal moments that are too large, or that the real one lacks, and can choose the wrong order."], "caution": "Some of these results are doubtful; see the notes after them.", "structure": {"cell": {"a": 3.834, "c": 9.977}, "sites": [["Pu", "2a", 0, 0, 0], ["Co", "4d", 0, 0.5, 0.25], ["Si", "4e", 0, 0, 0.3688]], "relaxed_in": "r²SCAN", "starting_structure": "a calculated one from the Materials Project"}, "values": {"plasma_frequency_eV": 0.75, "rms_fermi_velocity_1e5_m_per_s": 1.14, "resistivity_times_mean_free_path_1e-16_ohm_m2": 115, "lowest_plasma_frequency_eV": 0.7, "highest_plasma_frequency_eV": 0.84, "resistivity_times_mean_free_path_along_best_axis_1e-16_ohm_m2": 110, "resistivity_times_mean_free_path_along_worst_axis_1e-16_ohm_m2": 125}, "ground_state": {"method": "r²SCAN", "program": "dft", "energy_above_hull_meV_per_atom": 0, "magnetic_order": "antiferromagnetic"}, "notes_on_the_results": {"notes": ["The plasma frequency is 0.70 eV in the ab plane and 0.84 along c, with a root mean square of 0.75.", "The resistivity times λ is 110 × 10⁻¹⁶ Ω m² in the ab plane and 125 along c, with a harmonic mean of 115.", "In this method it has few carriers, whose number rests on a slight overlap of the bands, so these figures are only rough.", "The remaining notes are on the crystal's structure and ground state.", "Learned potentials relaxed some other structures of this formula and put them higher, and DFT didn't calculate them, so one may still be lower."]}, "run_times": {"this_property": ["r²SCAN single point with band energies, 5 runs (10 atoms, 588 k-points, spin-polarised): from 25 s (bands at 60 k-points) to 40 s (bands at 355 k-points) on 16 vCPUs (AMD EPYC), summing to 2.8 min.", "BoltzTraP2, band interpolation and Boltzmann transport, 3 runs (10 atoms, 16 bands): from 4 s (60 irreducible k-points) to 6 s (355 irreducible k-points) on 4 vCPUs (Intel Xeon), summing to 15 s.", "Together these used 46 vCPU-minutes."]}}